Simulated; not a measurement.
{"formula": "AgAuO2", "space_group": "C2/m", "property": "electric field gradients and quadrupole couplings", "method": {"name": "r²SCAN+rVV10", "program": "dft", "known_error": "These runs use's own PAW data, which differ from the ground state's."}, "notes": ["The gradients are for atoms at rest. Vzz is the tensor's principal value of largest size. A coupling is the size of eQVzz/h, for the isotope's tabulated quadrupole moment Q (Stone, IAEA, INDC(NDS)-0833, 2021). A site's number counts its element's sites in the structure's order.", "Spin–orbit coupling is left out, which can move the gradients at and beside Au. In our tests it moved some heavy elements' by next to nothing, and Bi's in Bi₂Se₃ by over half.", "The remaining notes are on the crystal's structure and ground state.", "r²SCAN+rVV10 puts Cu's and Ag's filled d levels too high, so such a compound's gap is typically 0.8 to 1.5 eV too narrow, and can close."], "caution": "Some of these results are doubtful; see the notes after them.", "values": {"sites": {"Ag": {"Vzz_1e21_V_per_m2": 14.0, "asymmetry": 0.99}, "Au": {"Vzz_1e21_V_per_m2": -9.49, "asymmetry": 0.25, "Vzz_axis": "along b", "isotope": "197Au", "quadrupole_coupling_size_MHz": 126, "highest_NQR_line_MHz": 63.4}, "O1": {"Vzz_1e21_V_per_m2": -11.4, "asymmetry": 0.23, "isotope": "17O", "quadrupole_coupling_size_MHz": 7.07, "highest_NQR_line_MHz": 2.1}, "O2": {"Vzz_1e21_V_per_m2": -10.9, "asymmetry": 0.36, "isotope": "17O", "quadrupole_coupling_size_MHz": 6.77, "highest_NQR_line_MHz": 1.98}}}, "structure": {"cell": {"a": 13.246, "b": 3.038, "c": 6.191, "beta": 113.37}, "sites": [["Ag", "4i", 0.1276, 0, 0.0125], ["Au", "4i", 0.3708, 0, 0.4835], ["O", "4i", 0.065, 0, 0.2887], ["O", "4i", 0.1955, 0, 0.7445]], "relaxed_in": "r²SCAN+rVV10", "starting_structure": "a calculated one from the Alexandria database"}, "ground_state": {"method": "r²SCAN+rVV10", "program": "dft", "energy_above_hull_meV_per_atom": 51, "magnetic_order": "none"}, "notes_on_the_results": {"notes": ["By Löwdin's projections in the DFT code, Au's d orbitals hold 9.03 electrons, and dxy + dx²−y² − (dxz + dyz)/2 − dz² is +0.38, with z along the axis of Vzz. These counts move charge from anions to cations, so they compare only between sites with like neighbours, and to about 0.03 electron. A positive imbalance makes Vzz more positive, but uneven p orbitals, which aren't counted, often outweigh it.", "The gradient at Au is less sure than the known error says. Those of linear gold(I) were 11 to 38% too small, and those of square-planar gold(III) up to 1.9 mm/s off, most of all where the measured one is near zero.", "Where the asymmetry is near 1, Vzz's sign and axis say little.", "The remaining notes are on the crystal's structure and ground state.", "The crystal lies 51 meV per atom above another structure of this formula, one from the Materials Project in space group P2_1/c."]}, "run_times": {"this_property": ["r²SCAN+rVV10 single point with electric field gradients (8 atoms, 405 k-points): 12 s on 4 vCPUs (Intel Xeon).", "r²SCAN+rVV10 single point (8 atoms, 405 k-points): 37 s on 4 vCPUs (Intel Xeon).", "Together these used 3.3 vCPU-minutes."]}}